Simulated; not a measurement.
{"formula": "Ag2MnCl4", "space_group": "I-42m", "property": "altermagnetism and spin splitting", "method": {"name": "r²SCAN+U+rVV10 (U = 1.7 eV on Mn)", "program": "dft", "known_error": "Its classing of a given order agreed with a second analysis for all 137 antiferromagnets in our tests, so it is as sure as the calculated order and structure."}, "notes": ["These values belong to the calculated collinear order, which may well not be the real one, and another order would have others.", "In the calculated order, spins are opposed in half of the Mn–Mn pairs at 5.43 Å and in half at 7.17 Å. The real crystal's pattern can be another.", "The remaining notes are on the crystal's structure and ground state.", "In our tests on five chlorides and bromides, the gap in r²SCAN with a U was up to 1.5 eV too narrow.", "r²SCAN+U+rVV10 can choose the wrong magnetic order, or give one to a crystal that really has none."], "caution": "The crystal's structure or ground state is in some doubt; see the notes after the results.", "values": {"is_altermagnet": false, "largest_spin_moment_within_a_sphere_μB": 4.34}, "structure": {"cell": {"a": 5.434, "c": 12.108}, "sites": [["Ag", "4d", 0, 0.5, 0.25], ["Mn", "2a", 0, 0, 0], ["Cl", "8i", 0.2577, 0.2577, 0.1087]], "relaxed_in": "r²SCAN+U+rVV10 (U = 1.7 eV on Mn)", "starting_structure": "a calculated one from the Alexandria database"}, "ground_state": {"method": "r²SCAN+U+rVV10", "program": "dft", "energy_above_hull_meV_per_atom": 96, "magnetic_order": "antiferromagnetic", "kind_of_order_is_decided_in_this_method": false}, "notes_on_the_results": {"notes": ["It isn't an altermagnet, since a translation takes one spin's atoms to the other's, which makes the two spins' bands the same at every k-point. None of the orders that were searched is one.", "The remaining notes are on the crystal's structure and ground state.", "The crystal's relaxation moved far from the starting structure.", "Another structure of this formula, one built by analogy in space group Cmmm, lies 80 meV per atom below the crystal.", "The magnetic order is undecided, since the lowest states are too close to rank with confidence.", "The gap depends on the order: in r²SCAN+U+rVV10 and on the same k-points, another state, with a net moment of 5.0 μB per formula unit, has a gap that is 0.25 eV narrower."]}}